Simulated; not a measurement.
{"formula": "MgP2", "space_group": "Cmce", "property": "lattice thermal conductivity", "of": {"temperature_K": 600}, "method": {"name": "the phonons' Boltzmann equation with three-phonon, four-phonon and isotope scattering, and wave-like tunnelling between branches, on forces from r²SCAN", "program": "The DFT code, phono3py 4.13 and FourPhonon 1.3, with our own scripts for the force constants", "known_error": "In our test of r²SCAN near 300 K on 7 crystals with such strongly damped phonons, it was typically a factor of 1.4 from the measured value, and mostly too low."}, "notes": ["The conductivity is a mean over directions, for the perfect lattice as it is at 0 K, whether or not that survives to this temperature.", "The force constants were fitted to the forces in 78 randomly displaced supercells, with Born charges found by perturbation theory with r²SCAN.", "The strongest bonds set the cubic forces' share, which says little of a loosely held atom.", "The carriers' medians are weighted by the heat that each mode carries, and that of the free path needn't be the product of the other two. These medians follow whichever modes still carry the heat, so more scattering can raise them.", "Branches are counted from the lowest at each wavevector.", "The phonons' mesh has 350 wavevectors, and a listed mode's share of the heat is that of all its equivalent wavevectors together. The modes nearest Γ also stand for the longer waves that the mesh misses, so their shares, and those of the lowest frequencies, depend on the mesh. The four-phonon rates are sampled at random, so the lifetime and share of a mode that is scattered mostly that way can be far off.", "Tunnelling between branches is in the conductivity, and is left out of the shares of the heat and of the medians.", "An element's sites are numbered in the order in which the structure lists them.", "Wavevectors q are in the reciprocal axes of the conventional cell."], "caution": "Some of these results are doubtful; see the notes after them.", "structure": {"cell": {"a": 7.445, "b": 8.331, "c": 10.891}, "sites": [["Mg", "4a", 0, 0, 0], ["Mg", "8f", 0, 0.1859, 0.357], ["P", "8f", 0, 0.2212, 0.6141], ["P", "16g", 0.2303, 0.0632, 0.6501]], "relaxed_in": "r²SCAN", "starting_structure": "a guess, made by putting other elements into another crystal's structure, and relaxing or resizing it with learned potentials"}, "values": {"conductivity_W_per_m_K": 1.8, "conductivity_by_axis_W_per_m_K": {"a": 2.1, "b": 1.5, "c": 1.9}, "isotopically_pure_conductivity_W_per_m_K": 1.8, "conductivity_in_100_nm_grains_W_per_m_K": 1.6, "conductivity_by_axis_within_one_100_nm_grain_W_per_m_K": {"a": 1.8, "b": 1.4, "c": 1.6}, "frequency_below_which_heat_is_carried_in_100_nm_grains_cm-1": {"50%": 79, "90%": 199}, "percent_of_heat_by_the_lowest_three_branches_in_100_nm_grains": 64, "lattice_thermal_diffusivity_mm2_per_s": 0.86, "isochoric_heat_capacity_MJ_per_m3_K": 2.13, "heat_carriers": {"median_free_path_nm": 11, "median_speed_km_per_s": 3.8, "median_lifetime_ps": 2.9, "percent_of_heat_capacity_that_carries_half_the_heat": 0.65}, "frequency_below_which_heat_is_carried_cm-1": {"50%": 68, "90%": 180}, "percent_of_heat_by_frequency_cm-1": {"0 to 50": 32, "50 to 100": 42, "100 to 150": 12, "150 to 200": 7, "200 to 250": 3, "250 to 300": 3, "over 300": 2}, "percent_of_heat_by_branch": {"1": 16, "2": 34, "3": 20, "4": 5, "5": 4, "6": 1, "7 to 54": 20}, "modes_that_carry_the_most_heat": [{"branch": 2, "at": "q = (0, 0, 1/5)", "equivalent_wavevectors": 2, "frequency_cm-1": 27, "speed_km_per_s": 4.3, "lifetime_ps": 29, "percent_of_heat": 4.2}, {"branch": 2, "at": "q = (1/7, 0, 0)", "equivalent_wavevectors": 2, "frequency_cm-1": 28, "speed_km_per_s": 4.3, "lifetime_ps": 27, "percent_of_heat": 4.2}, {"branch": 2, "at": "q = (1/7, 1/5, 1/5)", "equivalent_wavevectors": 8, "frequency_cm-1": 50, "speed_km_per_s": 4.0, "lifetime_ps": 6.7, "percent_of_heat": 3.2}, {"branch": 3, "at": "q = (1/7, 0, 1/5)", "equivalent_wavevectors": 4, "frequency_cm-1": 64, "speed_km_per_s": 6.9, "lifetime_ps": 4.3, "percent_of_heat": 3.0}, {"branch": 3, "at": "q = (0, 1/5, 1/5)", "equivalent_wavevectors": 4, "frequency_cm-1": 68, "speed_km_per_s": 6.4, "lifetime_ps": 4.0, "percent_of_heat": 2.8}, {"branch": 3, "at": "q = (1/7, 0, 0)", "equivalent_wavevectors": 2, "frequency_cm-1": 48, "speed_km_per_s": 7.2, "lifetime_ps": 6.2, "percent_of_heat": 2.8}, {"branch": 2, "at": "q = (1/7, 1/5, 0)", "equivalent_wavevectors": 4, "frequency_cm-1": 42, "speed_km_per_s": 4.0, "lifetime_ps": 9.6, "percent_of_heat": 2.6}, {"branch": 1, "at": "q = (0, 0, 1/5)", "equivalent_wavevectors": 2, "frequency_cm-1": 25, "speed_km_per_s": 4.0, "lifetime_ps": 18, "percent_of_heat": 2.4}], "heat_capacity_weighted_anharmonic_linewidth_percent_of_frequency": 5.4, "cubic_forces_at_classical_thermal_displacements_percent_of_harmonic": 26, "four_phonon_percent_of_heat_carrying_phonons_scattering": 15, "tunnelling_percent_of_conductivity": 24}, "ground_state": {"method": "r²SCAN", "program": "dft", "energy_above_hull_meV_per_atom": 66, "magnetic_order": "none"}, "notes_on_the_results": {"notes": ["The conductivity would be 16% higher without four-phonon scattering, and unchanged in the relaxation-time approximation.", "Our own correction for the longest sound waves, which phono3py's mesh samples poorly, gives 12% of the conductivity.", "The grains' walls are taken to scatter every phonon. The conductivity in grains includes 0.45 W/(m K) of tunnelling, which was calculated again with the walls' scattering added to the modes' widths. The values by axis within one grain include tunnelling.", "Tunnelling isn't calculated again for the mean values without four-phonon scattering and with one isotope of each element, but is held at 0.45 W/(m K).", "By the fitted force constants, the lowest optical mode at Γ is 100 cm⁻¹, moving the atoms mostly along a, with 78% of its kinetic energy on P (50% on P2 and 28% on P1) and 22% on Mg (22% on Mg2); and the lowest mode of the waves that double the cell, at q = (0, 0, 1/2), is 60 cm⁻¹, moving the atoms mostly along b, with 72% of its kinetic energy on P (48% on P2 and 24% on P1) and 28% on Mg (19% on Mg2). A mode can be low because its atoms are heavy, so these shares needn't show which atom is held most loosely.", "At 600 K its phonons are strongly damped. Heat then also shifts their frequencies, which is left out, and can change the value by a third or more.", "A separate calculation of its harmonic spectrum, by frozen waves, found no imaginary mode at its own wavevectors.", "The remaining notes are on the crystal's structure and ground state.", "Another structure of this formula, one built by analogy with a form of ZnP₂, in space group P4_32_12, lies 5 meV per atom below the crystal.", "At its size, the gap in r²SCAN is typically 20 to 40% too narrow, by our tests, and can be under half the real one."]}, "run_times": {"this_property": ["Drawing of randomly displaced supercells: 2 s on 4 vCPUs (AMD EPYC).", "r²SCAN single point, 82 runs: from 6 s (54 atoms, 2×2×2 k-mesh) to 22 s (90 atoms, 2×2×2 k-mesh) on 16 vCPUs (AMD EPYC), summing to 18 min.", "r²SCAN DFPT permittivity and Born charges with their ground state (18 atoms, 72 k-points, 200-point k-mesh for the density and further k-points of its own for the field's response): 76 s on 16 vCPUs (AMD EPYC).", "phono3py and FourPhonon, phonon Boltzmann transport with three-phonon scattering and randomly sampled four-phonon processes, after a fit of force constants to given forces (18 atoms, 350 three-phonon q-points): 4.5 min on 16 vCPUs (AMD EPYC).", "Together these used 6.4 vCPU-hours."]}}